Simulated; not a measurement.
{"property": "migration barrier, by several methods", "host": "In2O3", "host_structure": "bixbyite", "defect": "interstitial Ga", "charge": 3, "unpaired_electrons": 0, "definition": "The highest point of the lowest path that was found on which the guest can travel without end in at least one direction, counted from the defect's lowest form (a form is a relaxed local minimum), at a fixed charge and spin. As for diffusion in equilibrium, the path needn't pass through that form, though a guest that starts there has to get out of it first. The guest may take a host atom's site while that atom stays beside it (within 3.3 Å for the lowest form, unless the path has a lower one, and about 4.7 Å on the way, or 0.3 Å more in the larger cell). It leaves out the energy to form the defect, and any trapping at others. That path is r²SCAN's, for travel in all three dimensions. A rough first look in r²SCAN tried the charges +3 and +1, and set aside +1, for which it had no lowest form that held its carriers. This one was taken as the only one left. It needn't be the stable one at a given Fermi level.", "in_every_method": "The structures are r²SCAN's, in fixed supercells on the host's r²SCAN lattice, and the other methods' values are at those. A method shares the doubts of those that it builds on. There is no zero-point, thermal or spin–orbit term, and the two functionals have no added dispersion term. The values are for supercells with no spin polarisation, and a state with opposite moments on two parts of the defect can be lower. A charged cell has a uniform background, and no correction, which would nearly cancel in a barrier.", "check_against_measurements": "The only measured barriers of interstitials in oxides were of H, Li and He in TiO₂, SnO₂ and In₂O₃. The methods agreed far better with each other than with those. The search can miss a lower form or path, which no later method would mend, and a measured barrier can include trapping or be along a harder direction.", "methods": [{"method": "r²SCAN", "program": "dft", "how": "Plane-wave PAW DFT, on the host's r²SCAN lattice, with the supercell fixed and all atoms free. Forms were relaxed from many starts and joined by climbing-image elastic bands, in r²SCAN at 420 eV, in 80 sites with one mean-value k-point. The search then went on from its low forms and hops in 320 sites with one mean-value k-point. In all it took 101 relaxations and 49 bands in r²SCAN. r²SCAN's barrier is from single points on the deciding structures, at 520 eV with 2×2×2 k-points. Those runs were made earlier, and aren't among the times below.", "known_error": "It missed 5 measured barriers in oxides by 0.42 eV on average (at worst 1.16 too low).", "barrier_eV": 1.01}, {"method": "HSE06", "program": "dft", "how": "r²SCAN's value, plus the change from r²SCAN to HSE06 in self-consistent single points, in 80 sites at 520 eV with one mean-value k-point.", "known_error": "It missed 5 measured barriers in oxides by 0.44 eV on average (at worst 1.17 too low).", "barrier_eV": 1.15}, {"method": "RPA+ on r²SCAN's orbitals", "program": "dft", "how": "r²SCAN's value, plus the change from r²SCAN to exact exchange with random-phase correlation and a local short-range correction, evaluated once on r²SCAN's orbitals. That is for the whole cell of 80 sites at 500 eV, without the cores' correlation, at the one k-point (½, ½, 0).", "known_error": "It missed 5 measured barriers in oxides by 0.47 eV on average (at worst 1.16 too low). Another k-point moved its change by up to 0.24 eV in a test with a small gap, and by 0.03 or less in four others.", "barrier_eV": 1.07, "each_run_with_its_scf": ["22.6 minutes on 32 vCPUs, with 23 GiB", "20.9 minutes on 32 vCPUs, with 23 GiB"]}, {"method": "RPA+ on HSE06's orbitals", "program": "dft", "how": "HSE06's value, plus the change from HSE06 to exact exchange with random-phase correlation and a local short-range correction, evaluated once on HSE06's orbitals. That is for the whole cell of 80 sites at 500 eV, without the cores' correlation, at the one k-point (½, ½, 0).", "known_error": "It missed 5 measured barriers in oxides by 0.47 eV on average (at worst 1.16 too low). Other k-points moved its change by up to 0.05 eV in five hops in Si and Ge.", "barrier_eV": 1.09, "each_run_with_its_scf": ["25.1 minutes on 32 vCPUs, with 27 GiB", "24.8 minutes on 32 vCPUs, with 27 GiB"]}, {"method": "CCSD(T) embedded in RPA+", "program": "dft", "how": "The value in RPA+ on HSE06's orbitals, plus the change when coupled cluster with singles, doubles and perturbative triples replaces it for 42 electrons on and around 1 Ga and 4 O, in the same cell and at the same k-point. It keeps about 8 to 11 virtual natural orbitals for each occupied one, with an MP2 correction for more. The rest of the crystal stays in RPA+.", "known_error": "It missed 5 measured barriers in oxides by 0.46 eV on average (at worst 1.13 too low). A larger region or more virtual orbitals moved it by up to 0.03 eV in five simple closed-shell hops.", "barrier_eV": 1.14, "each_run_with_its_scf_and_rpa": ["46.9 minutes on 32 vCPUs, with 34 GiB", "50.1 minutes on 32 vCPUs, with 34 GiB"]}], "warnings_in_those_runs": {"correlation_precision": "With these settings, the correlated method runs partly below double precision."}, "structures": {"about": "r²SCAN's places in the smaller cell, in Å, of the atoms near the change, at the minimum and then at the saddle, where like atoms are paired by nearness. The saddle needn't lie beside the minimum, so the arrows needn't show a single hop, and an atom's periodic image may be nearer to the guest than the place that is shown. A star marks CCSD(T)'s region.", "unit_cell_ang": [[10.157, 0.0, 0.0], [0.0, 10.157, 0.0], [0.0, 0.0, 10.157]], "supercell_ang": [[0.0, 10.157, 0.0], [10.157, 0.0, 0.0], [0.0, 0.0, -10.157]], "atoms": ["Ga* 0.00 0.00 0.00 → 0.34 0.71 0.53", "O* 1.10 1.08 -0.94 → 1.12 1.05 -1.02", "O* -1.00 1.05 1.18 → -1.16 1.19 1.36", "O* 1.10 -1.08 0.94 → 1.03 -0.91 0.95", "O* -1.00 -1.05 -1.18 → -1.26 -1.14 -1.34", "O -1.69 -1.55 1.38 → -1.71 -1.52 1.42", "O -1.69 1.55 -1.38 → -1.68 1.61 -1.34", "In -2.68 0.00 0.00 → -2.59 -0.01 0.00", "In -0.40 2.78 -0.11 → -0.63 3.09 -0.28", "In -0.38 -0.37 2.77 → -0.47 -0.43 2.85", "In 2.84 0.00 0.00 → 2.90 -0.06 -0.08", "In -0.40 -2.78 0.11 → -0.36 -2.58 0.03", "In -0.38 0.37 -2.77 → -0.36 0.32 -2.64", "O 1.08 3.52 1.30 → 0.98 3.45 1.22", "O 0.64 1.21 3.68 → 0.62 1.18 3.65", "O 3.40 1.58 1.34 → 3.33 1.56 1.30"]}, "run_times": ["r²SCAN single point, in the DFT code, 2 runs (81 atoms): 9 to 10 s each on 16 vCPUs (AMD EPYC).", "HSE06 single point, in the DFT code, 2 runs (81 atoms): 40 to 51 s each on 16 vCPUs (AMD EPYC).", "RPA+ single point on r²SCAN's orbitals, in the DFT code, 2 runs (81 atoms): 1,252 to 1,359 s each on 32 vCPUs (AMD EPYC).", "RPA+ single point on HSE06's orbitals, in the DFT code, 2 runs (81 atoms): 1,488 to 1,508 s each on 32 vCPUs (AMD EPYC).", "CCSD(T) within RPA+ single point on HSE06's orbitals, in the DFT code, 2 runs (81 atoms): 2,818 to 3,008 s each on 32 vCPUs (AMD EPYC)."]}